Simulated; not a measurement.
{"series": "H₂O splitting across B–O in amorphous films", "what_changes": "the film", "about": "These values are gathered from the members' own records, and the series may have further members that aren't given here. A pair of members is compared in the methods that have both. The methods disagree on it if two put it in opposite orders, each by more than any stated margin, and it's otherwise too close to tell if one is within that margin. Signs are counted likewise. A percentage is null where the mean size is within the margin. Agreement between methods doesn't show that they're right.", "quantities": [{"quantity": "the lowest top over the free gas, in eV", "methods_and_checks": ["Plane-wave PAW DFT in VASP 6.6.1, at Γ, in periodic amorphous cells with no surface, which a learned potential quenched or annealed and DFT relaxed. The learned potential PET-MAD searched the bonds, and r²SCAN+rVV10 repeated a few. The other methods are single points at its structures. A molecule H–Y splits across a bond M–X, to give M–Y and X–H. It reacts, with no second one to help it, and energies have no zero-point term. A top is a path's highest saddle, and its barrier counts from the lowest minimum found before it, inside the film. A lowest value is among the few bonds that DFT repeated, and a typical one is a mean over about three near the potential's median. Energies over the free gas include the strain of making room in a cell of fixed volume, which a surface would spare, and which can outweigh the bonds' own energies in a dense film or for a large molecule. At a metal, Y usually ends among several cations, of which M is only one and needn't be the nearest, so a film's different bonds can give much the same products. In a silicate X may have no second Si, so that the reaction there cuts no bridge between two Si. These reactions missed our thin check against measurements: the lowest energies of reaction were about 1.1 eV (530%) too low, the measured ones lay between our lowest and typical ones, and one of three orders was wrong. In small molecules all four functionals put such tops about 0.2 eV (15%) under CCSD(T)'s, so their agreement doesn't bound the error. A typical value is also unsure by about 0.2 eV (11 to 27%), from the choice of bonds. In films with a metal, a harder search moved values by up to 0.4 eV (about half their size), and a large molecule's typical ones by far more."], "members": [{"member": "borophosphosilicate glass with three B and two P to 14 Si", "r²SCAN+rVV10": 0.24, "r²SCAN": 0.46, "rev-vdW-DF2": 0.32, "PBE0-D3(BJ)": 0.34}, {"member": "borosilicate glass with four B to 15 Si", "r²SCAN+rVV10": 0.25, "r²SCAN": 0.44, "rev-vdW-DF2": 0.3, "PBE0-D3(BJ)": 0.35}], "agreement": {"margin": 0.1, "all methods": {"on_each_member's_sign": {"agree": 2, "disagree": 0}, "on_each_pair's_order": {"agree": 0, "disagree": 0, "too_close_to_tell": 1}}, "r²SCAN against r²SCAN+rVV10": {"on_each_member's_sign": {"agree": 2, "disagree": 0}, "on_each_pair's_order": {"agree": 0, "disagree": 0, "too_close_to_tell": 1}, "mean_difference": 0.205, "mean_absolute_difference_as_percent_of_the_mean_size": 83.7, "mean_absolute_difference_in_changes_between_members_as_percent_of_their_mean_size": null}, "rev-vdW-DF2 against r²SCAN+rVV10": {"on_each_member's_sign": {"agree": 2, "disagree": 0}, "on_each_pair's_order": {"agree": 0, "disagree": 0, "too_close_to_tell": 1}, "mean_difference": 0.065, "mean_absolute_difference_as_percent_of_the_mean_size": 26.5, "mean_absolute_difference_in_changes_between_members_as_percent_of_their_mean_size": null}, "PBE0-D3(BJ) against r²SCAN+rVV10": {"on_each_member's_sign": {"agree": 2, "disagree": 0}, "on_each_pair's_order": {"agree": 0, "disagree": 0, "too_close_to_tell": 1}, "mean_difference": 0.1, "mean_absolute_difference_as_percent_of_the_mean_size": 40.8, "mean_absolute_difference_in_changes_between_members_as_percent_of_their_mean_size": null}}}, {"quantity": "the barrier at the bond with the lowest top, in eV", "methods_and_checks": ["Plane-wave PAW DFT in VASP 6.6.1, at Γ, in periodic amorphous cells with no surface, which a learned potential quenched or annealed and DFT relaxed. The learned potential PET-MAD searched the bonds, and r²SCAN+rVV10 repeated a few. The other methods are single points at its structures. A molecule H–Y splits across a bond M–X, to give M–Y and X–H. It reacts, with no second one to help it, and energies have no zero-point term. A top is a path's highest saddle, and its barrier counts from the lowest minimum found before it, inside the film. A lowest value is among the few bonds that DFT repeated, and a typical one is a mean over about three near the potential's median. Energies over the free gas include the strain of making room in a cell of fixed volume, which a surface would spare, and which can outweigh the bonds' own energies in a dense film or for a large molecule. At a metal, Y usually ends among several cations, of which M is only one and needn't be the nearest, so a film's different bonds can give much the same products. In a silicate X may have no second Si, so that the reaction there cuts no bridge between two Si. These reactions missed our thin check against measurements: the lowest energies of reaction were about 1.1 eV (530%) too low, the measured ones lay between our lowest and typical ones, and one of three orders was wrong. In small molecules all four functionals put such tops about 0.2 eV (15%) under CCSD(T)'s, so their agreement doesn't bound the error. A typical value is also unsure by about 0.2 eV (11 to 27%), from the choice of bonds. In films with a metal, a harder search moved values by up to 0.4 eV (about half their size), and a large molecule's typical ones by far more."], "members": [{"member": "borophosphosilicate glass with three B and two P to 14 Si", "r²SCAN+rVV10": 0.96, "r²SCAN": 0.96, "rev-vdW-DF2": 0.91, "PBE0-D3(BJ)": 0.99}, {"member": "borosilicate glass with four B to 15 Si", "r²SCAN+rVV10": 0.83, "r²SCAN": 0.83, "rev-vdW-DF2": 0.77, "PBE0-D3(BJ)": 0.84}], "agreement": {"margin": 0.1, "all methods": {"on_each_member's_sign": {"agree": 2, "disagree": 0}, "on_each_pair's_order": {"agree": 1, "disagree": 0}}, "r²SCAN against r²SCAN+rVV10": {"on_each_member's_sign": {"agree": 2, "disagree": 0}, "on_each_pair's_order": {"agree": 1, "disagree": 0}, "mean_difference": 0.0, "mean_absolute_difference_as_percent_of_the_mean_size": 0.0, "mean_absolute_difference_in_changes_between_members_as_percent_of_their_mean_size": 0.0}, "rev-vdW-DF2 against r²SCAN+rVV10": {"on_each_member's_sign": {"agree": 2, "disagree": 0}, "on_each_pair's_order": {"agree": 1, "disagree": 0}, "mean_difference": -0.055, "mean_absolute_difference_as_percent_of_the_mean_size": 6.1, "mean_absolute_difference_in_changes_between_members_as_percent_of_their_mean_size": 7.7}, "PBE0-D3(BJ) against r²SCAN+rVV10": {"on_each_member's_sign": {"agree": 2, "disagree": 0}, "on_each_pair's_order": {"agree": 1, "disagree": 0}, "mean_difference": 0.02, "mean_absolute_difference_as_percent_of_the_mean_size": 2.2, "mean_absolute_difference_in_changes_between_members_as_percent_of_their_mean_size": 15.4}}}, {"quantity": "the lowest energy of reaction, in eV", "methods_and_checks": ["Plane-wave PAW DFT in VASP 6.6.1, at Γ, in periodic amorphous cells with no surface, which a learned potential quenched or annealed and DFT relaxed. The learned potential PET-MAD searched the bonds, and r²SCAN+rVV10 repeated a few. The other methods are single points at its structures. A molecule H–Y splits across a bond M–X, to give M–Y and X–H. It reacts, with no second one to help it, and energies have no zero-point term. A top is a path's highest saddle, and its barrier counts from the lowest minimum found before it, inside the film. A lowest value is among the few bonds that DFT repeated, and a typical one is a mean over about three near the potential's median. Energies over the free gas include the strain of making room in a cell of fixed volume, which a surface would spare, and which can outweigh the bonds' own energies in a dense film or for a large molecule. At a metal, Y usually ends among several cations, of which M is only one and needn't be the nearest, so a film's different bonds can give much the same products. In a silicate X may have no second Si, so that the reaction there cuts no bridge between two Si. These reactions missed our thin check against measurements: the lowest energies of reaction were about 1.1 eV (530%) too low, the measured ones lay between our lowest and typical ones, and one of three orders was wrong. In small molecules all four functionals put such tops about 0.2 eV (15%) under CCSD(T)'s, so their agreement doesn't bound the error. A typical value is also unsure by about 0.2 eV (11 to 27%), from the choice of bonds. In films with a metal, a harder search moved values by up to 0.4 eV (about half their size), and a large molecule's typical ones by far more."], "members": [{"member": "borophosphosilicate glass with three B and two P to 14 Si", "r²SCAN+rVV10": -0.92, "r²SCAN": -0.73, "rev-vdW-DF2": -0.8, "PBE0-D3(BJ)": -0.85}, {"member": "borosilicate glass with four B to 15 Si", "r²SCAN+rVV10": -0.87, "r²SCAN": -0.71, "rev-vdW-DF2": -0.82, "PBE0-D3(BJ)": -0.81}], "agreement": {"margin": 0.1, "all methods": {"on_each_member's_sign": {"agree": 2, "disagree": 0}, "on_each_pair's_order": {"agree": 0, "disagree": 0, "too_close_to_tell": 1}}, "r²SCAN against r²SCAN+rVV10": {"on_each_member's_sign": {"agree": 2, "disagree": 0}, "on_each_pair's_order": {"agree": 0, "disagree": 0, "too_close_to_tell": 1}, "mean_difference": 0.175, "mean_absolute_difference_as_percent_of_the_mean_size": 19.6, "mean_absolute_difference_in_changes_between_members_as_percent_of_their_mean_size": null}, "rev-vdW-DF2 against r²SCAN+rVV10": {"on_each_member's_sign": {"agree": 2, "disagree": 0}, "on_each_pair's_order": {"agree": 0, "disagree": 0, "too_close_to_tell": 1}, "mean_difference": 0.085, "mean_absolute_difference_as_percent_of_the_mean_size": 9.5, "mean_absolute_difference_in_changes_between_members_as_percent_of_their_mean_size": null}, "PBE0-D3(BJ) against r²SCAN+rVV10": {"on_each_member's_sign": {"agree": 2, "disagree": 0}, "on_each_pair's_order": {"agree": 0, "disagree": 0, "too_close_to_tell": 1}, "mean_difference": 0.065, "mean_absolute_difference_as_percent_of_the_mean_size": 7.3, "mean_absolute_difference_in_changes_between_members_as_percent_of_their_mean_size": null}}}, {"quantity": "a typical top over the free gas, in eV", "methods_and_checks": ["Plane-wave PAW DFT in VASP 6.6.1, at Γ, in periodic amorphous cells with no surface, which a learned potential quenched or annealed and DFT relaxed. The learned potential PET-MAD searched the bonds, and r²SCAN+rVV10 repeated a few. The other methods are single points at its structures. A molecule H–Y splits across a bond M–X, to give M–Y and X–H. It reacts, with no second one to help it, and energies have no zero-point term. A top is a path's highest saddle, and its barrier counts from the lowest minimum found before it, inside the film. A lowest value is among the few bonds that DFT repeated, and a typical one is a mean over about three near the potential's median. Energies over the free gas include the strain of making room in a cell of fixed volume, which a surface would spare, and which can outweigh the bonds' own energies in a dense film or for a large molecule. At a metal, Y usually ends among several cations, of which M is only one and needn't be the nearest, so a film's different bonds can give much the same products. In a silicate X may have no second Si, so that the reaction there cuts no bridge between two Si. These reactions missed our thin check against measurements: the lowest energies of reaction were about 1.1 eV (530%) too low, the measured ones lay between our lowest and typical ones, and one of three orders was wrong. In small molecules all four functionals put such tops about 0.2 eV (15%) under CCSD(T)'s, so their agreement doesn't bound the error. A typical value is also unsure by about 0.2 eV (11 to 27%), from the choice of bonds. In films with a metal, a harder search moved values by up to 0.4 eV (about half their size), and a large molecule's typical ones by far more."], "members": [{"member": "borophosphosilicate glass with three B and two P to 14 Si", "note": "It's over 3 bonds.", "r²SCAN+rVV10": 0.77, "r²SCAN": 0.97, "rev-vdW-DF2": 0.81, "PBE0-D3(BJ)": 0.88}, {"member": "borosilicate glass with four B to 15 Si", "note": "It's over 3 bonds.", "r²SCAN+rVV10": 0.67, "r²SCAN": 0.85, "rev-vdW-DF2": 0.72, "PBE0-D3(BJ)": 0.74}], "agreement": {"margin": 0.1, "all methods": {"on_each_member's_sign": {"agree": 2, "disagree": 0}, "on_each_pair's_order": {"agree": 0, "disagree": 0, "too_close_to_tell": 1}}, "r²SCAN against r²SCAN+rVV10": {"on_each_member's_sign": {"agree": 2, "disagree": 0}, "on_each_pair's_order": {"agree": 0, "disagree": 0, "too_close_to_tell": 1}, "mean_difference": 0.19, "mean_absolute_difference_as_percent_of_the_mean_size": 26.4, "mean_absolute_difference_in_changes_between_members_as_percent_of_their_mean_size": null}, "rev-vdW-DF2 against r²SCAN+rVV10": {"on_each_member's_sign": {"agree": 2, "disagree": 0}, "on_each_pair's_order": {"agree": 0, "disagree": 0, "too_close_to_tell": 1}, "mean_difference": 0.045, "mean_absolute_difference_as_percent_of_the_mean_size": 6.2, "mean_absolute_difference_in_changes_between_members_as_percent_of_their_mean_size": null}, "PBE0-D3(BJ) against r²SCAN+rVV10": {"on_each_member's_sign": {"agree": 2, "disagree": 0}, "on_each_pair's_order": {"agree": 0, "disagree": 0, "too_close_to_tell": 1}, "mean_difference": 0.09, "mean_absolute_difference_as_percent_of_the_mean_size": 12.5, "mean_absolute_difference_in_changes_between_members_as_percent_of_their_mean_size": null}}}, {"quantity": "a typical barrier, in eV", "methods_and_checks": ["Plane-wave PAW DFT in VASP 6.6.1, at Γ, in periodic amorphous cells with no surface, which a learned potential quenched or annealed and DFT relaxed. The learned potential PET-MAD searched the bonds, and r²SCAN+rVV10 repeated a few. The other methods are single points at its structures. A molecule H–Y splits across a bond M–X, to give M–Y and X–H. It reacts, with no second one to help it, and energies have no zero-point term. A top is a path's highest saddle, and its barrier counts from the lowest minimum found before it, inside the film. A lowest value is among the few bonds that DFT repeated, and a typical one is a mean over about three near the potential's median. Energies over the free gas include the strain of making room in a cell of fixed volume, which a surface would spare, and which can outweigh the bonds' own energies in a dense film or for a large molecule. At a metal, Y usually ends among several cations, of which M is only one and needn't be the nearest, so a film's different bonds can give much the same products. In a silicate X may have no second Si, so that the reaction there cuts no bridge between two Si. These reactions missed our thin check against measurements: the lowest energies of reaction were about 1.1 eV (530%) too low, the measured ones lay between our lowest and typical ones, and one of three orders was wrong. In small molecules all four functionals put such tops about 0.2 eV (15%) under CCSD(T)'s, so their agreement doesn't bound the error. A typical value is also unsure by about 0.2 eV (11 to 27%), from the choice of bonds. In films with a metal, a harder search moved values by up to 0.4 eV (about half their size), and a large molecule's typical ones by far more."], "members": [{"member": "borophosphosilicate glass with three B and two P to 14 Si", "note": "It's over 3 bonds.", "r²SCAN+rVV10": 1.33, "r²SCAN": 1.33, "rev-vdW-DF2": 1.27, "PBE0-D3(BJ)": 1.32}, {"member": "borosilicate glass with four B to 15 Si", "note": "It's over 3 bonds.", "r²SCAN+rVV10": 1.19, "r²SCAN": 1.19, "rev-vdW-DF2": 1.18, "PBE0-D3(BJ)": 1.19}], "agreement": {"margin": 0.1, "all methods": {"on_each_member's_sign": {"agree": 2, "disagree": 0}, "on_each_pair's_order": {"agree": 0, "disagree": 0, "too_close_to_tell": 1}}, "r²SCAN against r²SCAN+rVV10": {"on_each_member's_sign": {"agree": 2, "disagree": 0}, "on_each_pair's_order": {"agree": 1, "disagree": 0}, "mean_difference": 0.0, "mean_absolute_difference_as_percent_of_the_mean_size": 0.0, "mean_absolute_difference_in_changes_between_members_as_percent_of_their_mean_size": 0.0}, "rev-vdW-DF2 against r²SCAN+rVV10": {"on_each_member's_sign": {"agree": 2, "disagree": 0}, "on_each_pair's_order": {"agree": 0, "disagree": 0, "too_close_to_tell": 1}, "mean_difference": -0.035, "mean_absolute_difference_as_percent_of_the_mean_size": 2.8, "mean_absolute_difference_in_changes_between_members_as_percent_of_their_mean_size": 35.7}, "PBE0-D3(BJ) against r²SCAN+rVV10": {"on_each_member's_sign": {"agree": 2, "disagree": 0}, "on_each_pair's_order": {"agree": 1, "disagree": 0}, "mean_difference": -0.005, "mean_absolute_difference_as_percent_of_the_mean_size": 0.4, "mean_absolute_difference_in_changes_between_members_as_percent_of_their_mean_size": 7.1}}}, {"quantity": "a typical energy of reaction, in eV", "methods_and_checks": ["Plane-wave PAW DFT in VASP 6.6.1, at Γ, in periodic amorphous cells with no surface, which a learned potential quenched or annealed and DFT relaxed. The learned potential PET-MAD searched the bonds, and r²SCAN+rVV10 repeated a few. The other methods are single points at its structures. A molecule H–Y splits across a bond M–X, to give M–Y and X–H. It reacts, with no second one to help it, and energies have no zero-point term. A top is a path's highest saddle, and its barrier counts from the lowest minimum found before it, inside the film. A lowest value is among the few bonds that DFT repeated, and a typical one is a mean over about three near the potential's median. Energies over the free gas include the strain of making room in a cell of fixed volume, which a surface would spare, and which can outweigh the bonds' own energies in a dense film or for a large molecule. At a metal, Y usually ends among several cations, of which M is only one and needn't be the nearest, so a film's different bonds can give much the same products. In a silicate X may have no second Si, so that the reaction there cuts no bridge between two Si. These reactions missed our thin check against measurements: the lowest energies of reaction were about 1.1 eV (530%) too low, the measured ones lay between our lowest and typical ones, and one of three orders was wrong. In small molecules all four functionals put such tops about 0.2 eV (15%) under CCSD(T)'s, so their agreement doesn't bound the error. A typical value is also unsure by about 0.2 eV (11 to 27%), from the choice of bonds. In films with a metal, a harder search moved values by up to 0.4 eV (about half their size), and a large molecule's typical ones by far more."], "members": [{"member": "borophosphosilicate glass with three B and two P to 14 Si", "note": "It's over 3 bonds.", "r²SCAN+rVV10": -0.31, "r²SCAN": -0.1, "rev-vdW-DF2": -0.18, "PBE0-D3(BJ)": -0.17}, {"member": "borosilicate glass with four B to 15 Si", "note": "It's over 3 bonds.", "r²SCAN+rVV10": -0.29, "r²SCAN": -0.11, "rev-vdW-DF2": -0.22, "PBE0-D3(BJ)": -0.19}], "agreement": {"margin": 0.1, "all methods": {"on_each_member's_sign": {"agree": 1, "disagree": 0, "too_close_to_tell": 1}, "on_each_pair's_order": {"agree": 0, "disagree": 0, "too_close_to_tell": 1}}, "r²SCAN against r²SCAN+rVV10": {"on_each_member's_sign": {"agree": 1, "disagree": 0, "too_close_to_tell": 1}, "on_each_pair's_order": {"agree": 0, "disagree": 0, "too_close_to_tell": 1}, "mean_difference": 0.195, "mean_absolute_difference_as_percent_of_the_mean_size": 65.0, "mean_absolute_difference_in_changes_between_members_as_percent_of_their_mean_size": null}, "rev-vdW-DF2 against r²SCAN+rVV10": {"on_each_member's_sign": {"agree": 2, "disagree": 0}, "on_each_pair's_order": {"agree": 0, "disagree": 0, "too_close_to_tell": 1}, "mean_difference": 0.1, "mean_absolute_difference_as_percent_of_the_mean_size": 33.3, "mean_absolute_difference_in_changes_between_members_as_percent_of_their_mean_size": null}, "PBE0-D3(BJ) against r²SCAN+rVV10": {"on_each_member's_sign": {"agree": 2, "disagree": 0}, "on_each_pair's_order": {"agree": 0, "disagree": 0, "too_close_to_tell": 1}, "mean_difference": 0.12, "mean_absolute_difference_as_percent_of_the_mean_size": 40.0, "mean_absolute_difference_in_changes_between_members_as_percent_of_their_mean_size": null}}}]}